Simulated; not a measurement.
{"formula": "SrCa2Al4", "space_group": "Immm", "property": "relaxed structure and formation energy", "method": {"name": "r²SCAN", "program": "dft", "known_error": "On alloys and other crystals with few anions or none in our tests, it missed measured formation enthalpies by 0.05 eV per atom and volumes by 1.5% on average. Its competing phases and elements may have used any of our builds. Put on one zero, their energies agreed within 0.13 meV per atom in nine of ten, but about one magnetic run in fifty ended in another state."}, "notes": ["A learned potential took the relaxation's first steps, and DFT finished it. No distortion of lower symmetry was looked for, except any that an order of spins or orbitals brings, so the crystal may be unstable against one.", "The hull is built from a list of measured and predicted phases of these elements, in the same method. Most of those were relaxed by a learned potential and then loosely by DFT, which in a few left the potential's cell as it was.", "The states at the Fermi level are averaged over about 0.1 eV.", "A label such as Al1 counts that element's sites, in the structure's order.", "The formation energy is relative to fcc Sr (ferromagnetic in r²SCAN, unlike the real metal; the moments lower that metal by about 8 meV per Sr atom), fcc Ca and fcc Al.", "Our list of phases has no other structure of this formula, so none was compared."], "structure": {"cell": {"a": 4.18, "b": 4.567, "c": 19.992}, "sites": [["Sr", "2a", 0, 0, 0], ["Ca", "4j", 0.5, 0, 0.3089], ["Al", "4i", 0, 0, 0.4321], ["Al", "4j", 0.5, 0, 0.1396]], "relaxed_in": "r²SCAN", "before_relaxation": {"source": "a calculated one from the Alexandria database", "space_group": "Immm", "cell": {"a": 4.152, "b": 4.578, "c": 20.014}, "sites": [["Sr", "2a", 0, 0, 0], ["Ca", "4j", 0.5, 0, 0.3084], ["Al", "4i", 0, 0, 0.432], ["Al", "4j", 0.5, 0, 0.1396]]}}, "values": {"formation_energy_eV_per_atom": -0.252, "energy_above_hull_meV_per_atom": 63, "cohesive_energy_eV_per_atom": 3.16, "band_gap_eV": 0.0, "states_at_fermi_level_per_eV_per_atom": 0.49, "unenhanced_sommerfeld_coefficient_mJ_per_K2_per_mol_of_atoms": 1.16, "density_g_per_cm3": 2.4, "volume_Å3_per_atom": 27.26, "magnetic_order": "none", "dimensions_of_bonding": 3, "is_polar": false, "nearest_neighbours_Å": {"Al–Al": 2.7, "Ca–Al": 3.23, "Sr–Al": 3.38}, "neighbours": {"Sr": "12 Al (8 at 3.38 and 4 at 3.49 Å)", "Ca": "7 Al (2 at 3.23, 4 at 3.26 and 1 at 3.39 Å) and 4 Ca at 3.89 Å", "Al1": "3 Al (2 at 2.70 and 1 at 2.72 Å), 2 Ca at 3.23 Å and 4 Sr at 3.38 Å", "Al2": "2 Al at 2.70 Å (116° apart), 5 Ca (4 at 3.26 and 1 at 3.39 Å) and 2 Sr at 3.49 Å"}, "lowest_mixture_of_other_formulas": [{"formula": "Sr2Ca2Al5", "space_group": "P6_3/mmc", "share_of_atoms": 0.643, "formation_energy_eV_per_atom": -0.304, "structure_is_from": "our own calculations"}, {"formula": "Ca4Al5", "space_group": "P6_3/mmc", "share_of_atoms": 0.214, "formation_energy_eV_per_atom": -0.315, "structure_is_by_analogy": true}, {"formula": "CaAl2", "space_group": "Fd-3m", "share_of_atoms": 0.143, "formation_energy_eV_per_atom": -0.363, "structure_is_from": "the Materials Project"}], "energy_above_that_mixture_meV_per_atom": 63}, "notes_on_the_results": {"notes": ["No moments survive from a start with parallel spins."]}, "run_times": {"relaxation_and_ground_state": ["The learned potential PET-MAD, first guess at the structure, which DFT may not use (7 atoms): 11 s on 4 vCPUs (Intel Xeon).", "r²SCAN single point, 4 runs (7 atoms): from 7 s (160 k-points, light settings) to 16 s (480 k-points) on 4 vCPUs (AMD EPYC), summing to 47 s.", "r²SCAN relaxation (7 atoms, 200 k-points, 9 steps): 11 s on 16 vCPUs (AMD EPYC).", "r²SCAN single point with band energies (7 atoms, 240 k-points, bands at 206 k-points): 11 s on 16 vCPUs (AMD EPYC).", "Together these used 9.7 vCPU-minutes."]}}